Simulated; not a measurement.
{"series": "Permittivity and gap: perovskite SrTiO₃ with n times 1 Hf for Ti, with its cations in a quasi-random order, stress-free", "what_changes": "the share", "about": "These values are gathered from the members' own records, and the series may have further members that aren't given here. A pair of members is compared in the methods that have both. The methods disagree on it if two put it in opposite orders, each by more than any stated margin, and it's otherwise too close to tell if one is within that margin. Signs are counted likewise. A percentage is null where the mean size is within the margin. Agreement between methods doesn't show that they're right.", "quantities": [{"quantity": "1000 over the mean static permittivity", "methods_and_checks": [{"for": ["n = 0"], "about": "DFT in VASP at 0 K, in small ordered cells, from structures that the learned potential PET-MAD proposed. Each functional has its own relaxations. A ferroelectric cell's permittivity is that of one frozen domain. So a dopant or strain that makes it more polar can lower it here, and yet raise it at room temperature, by bringing the Curie point nearer. No such permittivity has a check against measurements. Of the checks against measurements that bear on such cells, r²SCAN+rVV10 passed 2 and missed 2, as the members' records say. Undoped SrTiO₃ is slightly ferroelectric here in r²SCAN+rVV10 and PBEsol, but not in the LDA, so a change that undoes this can raise its permittivity. The real crystal isn't polar even when cold, because of its ions' quantum motion, which is left out here."}, {"for": ["n = 1 in 8 formula units, Sr₈Ti₇HfO₂₄", "n = 1 in 4 formula units, Sr₄Ti₃HfO₁₂", "n = 2 in 8 formula units, Sr₈Ti₆Hf₂O₂₄", "n = 3 in 8 formula units, Sr₈Ti₅Hf₃O₂₄", "n = 4 in 8 formula units, Sr₈Ti₄Hf₄O₂₄"], "about": "DFT in VASP at 0 K, in small ordered cells, from structures that the learned potential PET-MAD proposed. Each functional has its own relaxations. A ferroelectric cell's permittivity is that of one frozen domain. So a dopant or strain that makes it more polar can lower it here, and yet raise it at room temperature, by bringing the Curie point nearer. No such permittivity has a check against measurements. Of the checks against measurements that bear on such cells, r²SCAN+rVV10 passed 2 and missed 3, as the members' records say. It missed the check of changes with doping and alloying. A doped cell is one arrangement in one shape of cell, either of which can decide the sign of a change. Undoped SrTiO₃ is slightly ferroelectric here in r²SCAN+rVV10 and PBEsol, but not in the LDA, so a change that undoes this can raise its permittivity. The real crystal isn't polar even when cold, because of its ions' quantum motion, which is left out here."}, {"for": ["n = 5 in 8 formula units, Sr₈Ti₃Hf₅O₂₄", "n = 6 in 8 formula units, Sr₈Ti₂Hf₆O₂₄", "n = 7 in 8 formula units, Sr₈TiHf₇O₂₄"], "about": "DFT in VASP at 0 K, in small ordered cells, from structures that the learned potential PET-MAD proposed. Each functional has its own relaxations. A ferroelectric cell's permittivity is that of one frozen domain. So a dopant or strain that makes it more polar can lower it here, and yet raise it at room temperature, by bringing the Curie point nearer. No such permittivity has a check against measurements. Of the checks against measurements that bear on such cells, r²SCAN+rVV10 passed 2 and missed 1, as the members' records say. It missed the check of changes with doping and alloying. A doped cell is one arrangement in one shape of cell, either of which can decide the sign of a change. Undoped SrTiO₃ is slightly ferroelectric here in r²SCAN+rVV10 and PBEsol, but not in the LDA, so a change that undoes this can raise its permittivity. The real crystal isn't polar even when cold, because of its ions' quantum motion, which is left out here."}], "members": [{"member": "n = 0", "note": "By formal charges, its ions' shifts give a polarisation in µC/cm² of 8.6 in r²SCAN+rVV10, 13.5 in PBEsol and 0 in the LDA. Its own record lists a doubt.", "r²SCAN+rVV10": 1.5, "PBEsol": 3.1, "LDA": 1.5}, {"member": "n = 1 in 8 formula units, Sr₈Ti₇HfO₂₄", "note": "By formal charges, its ions' shifts give a polarisation in µC/cm² of 14.1 in r²SCAN+rVV10, 16.9 in PBEsol and 12.5 in the LDA. Its own record lists a doubt.", "r²SCAN+rVV10": 9.0, "PBEsol": 10.7, "LDA": 7.8}, {"member": "n = 1 in 4 formula units, Sr₄Ti₃HfO₁₂", "note": "By formal charges, its ions' shifts give a polarisation in µC/cm² of 9.8 in r²SCAN+rVV10, 13 in PBEsol and 8.4 in the LDA. Its own record lists a doubt.", "r²SCAN+rVV10": 4.8, "PBEsol": 10.3, "LDA": 4.7}, {"member": "n = 2 in 8 formula units, Sr₈Ti₆Hf₂O₂₄", "note": "As the cell repeats, its added Hf atoms form endless rows of sites under 4 Å apart. By formal charges, its ions' shifts give a polarisation in µC/cm² of 13.8 in r²SCAN+rVV10, 15.6 in PBEsol and 11.2 in the LDA. Its own record lists a doubt.", "r²SCAN+rVV10": 4.2, "PBEsol": 6.8, "LDA": 3.4}, {"member": "n = 3 in 8 formula units, Sr₈Ti₅Hf₃O₂₄", "note": "As the cell repeats, its added Hf atoms form endless sheets of sites under 4 Å apart. By formal charges, its ions' shifts give a polarisation in µC/cm² of 11.1 in r²SCAN+rVV10, 13.8 in PBEsol and 9.9 in the LDA. Its own record lists a doubt.", "r²SCAN+rVV10": 14.5, "PBEsol": 15.2, "LDA": 11.6}, {"member": "n = 4 in 8 formula units, Sr₈Ti₄Hf₄O₂₄", "note": "As the cell repeats, its added Hf atoms form an endless network of sites under 4 Å apart. By formal charges, its ions' shifts give a polarisation in µC/cm² of 9 in r²SCAN+rVV10, 11.9 in PBEsol and 9.8 in the LDA. Its own record lists a doubt.", "r²SCAN+rVV10": 16.6, "PBEsol": 16.7, "LDA": 13.9}, {"member": "n = 5 in 8 formula units, Sr₈Ti₃Hf₅O₂₄", "note": "As the cell repeats, its remaining Ti atoms form endless sheets of sites under 4 Å apart. By formal charges, its ions' shifts give a polarisation in µC/cm² of 7.6 in r²SCAN+rVV10, 8 in PBEsol and 6.8 in the LDA. Its own record lists a doubt.", "r²SCAN+rVV10": 22.3, "PBEsol": 20.6, "LDA": 21.4}, {"member": "n = 6 in 8 formula units, Sr₈Ti₂Hf₆O₂₄", "note": "As the cell repeats, its remaining Ti atoms form endless rows of sites under 4 Å apart. By formal charges, its ions' shifts give a polarisation in µC/cm² of 5.8 in r²SCAN+rVV10, 6.1 in PBEsol and 5.4 in the LDA. Its own record lists a doubt.", "r²SCAN+rVV10": 26.7, "PBEsol": 24.1, "LDA": 26.2}, {"member": "n = 7 in 8 formula units, Sr₈TiHf₇O₂₄", "r²SCAN+rVV10": 23.7, "PBEsol": 20.0, "LDA": 23.9}], "agreement": {"margin": 0.4, "all methods": {"on_each_member's_sign": {"agree": 9, "disagree": 0}, "on_each_pair's_order": {"agree": 34, "disagree": 1, "too_close_to_tell": 1}}, "PBEsol against r²SCAN+rVV10": {"on_each_member's_sign": {"agree": 9, "disagree": 0}, "on_each_pair's_order": {"agree": 34, "disagree": 1, "too_close_to_tell": 1}, "mean_difference": 0.467, "mean_absolute_difference_as_percent_of_the_mean_size": 16.4, "mean_absolute_difference_in_changes_between_members_as_percent_of_their_mean_size": 30.1}, "LDA against r²SCAN+rVV10": {"on_each_member's_sign": {"agree": 9, "disagree": 0}, "on_each_pair's_order": {"agree": 36, "disagree": 0}, "mean_difference": -0.989, "mean_absolute_difference_as_percent_of_the_mean_size": 7.5, "mean_absolute_difference_in_changes_between_members_as_percent_of_their_mean_size": 11.4}}}, {"quantity": "the permittivity between fields of ±1 MV/cm along the most polarisable axis", "methods_and_checks": [{"for": ["n = 0"], "about": "DFT in VASP at 0 K, in small ordered cells, from structures that the learned potential PET-MAD proposed. Each functional has its own relaxations. Of the checks against measurements that bear on such cells, r²SCAN+rVV10 passed none and missed 1, as the members' records say."}, {"for": ["n = 1 in 8 formula units, Sr₈Ti₇HfO₂₄", "n = 1 in 4 formula units, Sr₄Ti₃HfO₁₂", "n = 2 in 8 formula units, Sr₈Ti₆Hf₂O₂₄", "n = 3 in 8 formula units, Sr₈Ti₅Hf₃O₂₄", "n = 4 in 8 formula units, Sr₈Ti₄Hf₄O₂₄"], "about": "DFT in VASP at 0 K, in small ordered cells, from structures that the learned potential PET-MAD proposed. Each functional has its own relaxations. Of the checks against measurements that bear on such cells, r²SCAN+rVV10 passed none and missed 1, as the members' records say. A doped cell is one arrangement in one shape of cell, either of which can decide the sign of a change."}, {"for": ["n = 5 in 8 formula units, Sr₈Ti₃Hf₅O₂₄", "n = 6 in 8 formula units, Sr₈Ti₂Hf₆O₂₄", "n = 7 in 8 formula units, Sr₈TiHf₇O₂₄"], "about": "DFT in VASP at 0 K, in small ordered cells, from structures that the learned potential PET-MAD proposed. Each functional has its own relaxations. For such cells it has no check against measurements. A doped cell is one arrangement in one shape of cell, either of which can decide the sign of a change."}], "members": [{"member": "n = 0", "note": "The field switches it in r²SCAN+rVV10 and PBEsol. Its own record lists a doubt.", "r²SCAN+rVV10": 239.0, "PBEsol": 267.0, "LDA": 195.0}, {"member": "n = 1 in 8 formula units, Sr₈Ti₇HfO₂₄", "note": "The field switches it in every functional. Its own record lists a doubt.", "r²SCAN+rVV10": 225.0, "PBEsol": 241.0, "LDA": 208.0}, {"member": "n = 1 in 4 formula units, Sr₄Ti₃HfO₁₂", "note": "The field switches it in every functional. Its own record lists a doubt.", "r²SCAN+rVV10": 152.0, "PBEsol": 171.0, "LDA": 139.0}, {"member": "n = 2 in 8 formula units, Sr₈Ti₆Hf₂O₂₄", "note": "As the cell repeats, its added Hf atoms form endless rows of sites under 4 Å apart. The field switches it in r²SCAN+rVV10 and PBEsol. Its own record lists a doubt.", "r²SCAN+rVV10": 150.0, "PBEsol": 170.0, "LDA": 147.0}, {"member": "n = 3 in 8 formula units, Sr₈Ti₅Hf₃O₂₄", "note": "As the cell repeats, its added Hf atoms form endless sheets of sites under 4 Å apart. The field switches it in every functional. Its own record lists a doubt.", "r²SCAN+rVV10": 179.0, "PBEsol": 195.0, "LDA": 170.0}, {"member": "n = 4 in 8 formula units, Sr₈Ti₄Hf₄O₂₄", "note": "As the cell repeats, its added Hf atoms form an endless network of sites under 4 Å apart. The field switches it in every functional. Its own record lists a doubt.", "r²SCAN+rVV10": 113.0, "PBEsol": 138.0, "LDA": 115.0}, {"member": "n = 5 in 8 formula units, Sr₈Ti₃Hf₅O₂₄", "note": "As the cell repeats, its remaining Ti atoms form endless sheets of sites under 4 Å apart. Its own record lists a doubt.", "r²SCAN+rVV10": 49.4, "PBEsol": 55.3, "LDA": 50.3}, {"member": "n = 6 in 8 formula units, Sr₈Ti₂Hf₆O₂₄", "note": "As the cell repeats, its remaining Ti atoms form endless rows of sites under 4 Å apart. Its own record lists a doubt.", "r²SCAN+rVV10": 42.2, "PBEsol": 47.9, "LDA": 43.5}, {"member": "n = 7 in 8 formula units, Sr₈TiHf₇O₂₄", "r²SCAN+rVV10": 42.8, "PBEsol": 49.7, "LDA": 42.3}], "agreement": {"margin": 6.2, "all methods": {"on_each_member's_sign": {"agree": 9, "disagree": 0}, "on_each_pair's_order": {"agree": 32, "disagree": 1, "too_close_to_tell": 3}}, "PBEsol against r²SCAN+rVV10": {"on_each_member's_sign": {"agree": 9, "disagree": 0}, "on_each_pair's_order": {"agree": 33, "disagree": 0, "too_close_to_tell": 3}, "mean_difference": 15.8, "mean_absolute_difference_as_percent_of_the_mean_size": 12.0, "mean_absolute_difference_in_changes_between_members_as_percent_of_their_mean_size": 10.8}, "LDA against r²SCAN+rVV10": {"on_each_member's_sign": {"agree": 9, "disagree": 0}, "on_each_pair's_order": {"agree": 33, "disagree": 1, "too_close_to_tell": 2}, "mean_difference": -9.14, "mean_absolute_difference_as_percent_of_the_mean_size": 7.6, "mean_absolute_difference_in_changes_between_members_as_percent_of_their_mean_size": 16.9}}}, {"quantity": "the gap, in eV", "methods_and_checks": [{"for": ["n = 0"], "about": "DFT in VASP at 0 K, in small ordered cells, from structures that the learned potential PET-MAD proposed. Each functional has its own relaxations, but for the hybrids and any G₀W₀, which are on the r²SCAN+rVV10 structures. Of the checks against measurements that bear on such cells, HSE06 passed 1 and missed none, as the members' records say."}, {"for": ["n = 1 in 8 formula units, Sr₈Ti₇HfO₂₄", "n = 1 in 4 formula units, Sr₄Ti₃HfO₁₂", "n = 2 in 8 formula units, Sr₈Ti₆Hf₂O₂₄", "n = 3 in 8 formula units, Sr₈Ti₅Hf₃O₂₄", "n = 4 in 8 formula units, Sr₈Ti₄Hf₄O₂₄", "n = 5 in 8 formula units, Sr₈Ti₃Hf₅O₂₄", "n = 6 in 8 formula units, Sr₈Ti₂Hf₆O₂₄", "n = 7 in 8 formula units, Sr₈TiHf₇O₂₄"], "about": "DFT in VASP at 0 K, in small ordered cells, from structures that the learned potential PET-MAD proposed. Each functional has its own relaxations, but for the hybrids and any G₀W₀, which are on the r²SCAN+rVV10 structures. Of the checks against measurements that bear on such cells, HSE06 passed 1 and missed none, as the members' records say. A doped cell is one arrangement in one shape of cell, either of which can decide the sign of a change."}], "members": [{"member": "n = 0", "note": "Its own record lists a doubt.", "r²SCAN+rVV10": 2.38, "PBEsol": 2.12, "LDA": 1.98, "HSE06": 3.49, "dielectric-dependent hybrid": 3.42}, {"member": "n = 1 in 8 formula units, Sr₈Ti₇HfO₂₄", "note": "Its own record lists a doubt.", "r²SCAN+rVV10": 2.61, "PBEsol": 2.28, "LDA": 2.16, "HSE06": 3.74, "dielectric-dependent hybrid": 3.77}, {"member": "n = 1 in 4 formula units, Sr₄Ti₃HfO₁₂", "note": "Its own record lists a doubt.", "r²SCAN+rVV10": 2.51, "PBEsol": 2.23, "LDA": 2.09, "HSE06": 3.64, "dielectric-dependent hybrid": 3.74}, {"member": "n = 2 in 8 formula units, Sr₈Ti₆Hf₂O₂₄", "note": "As the cell repeats, its added Hf atoms form endless rows of sites under 4 Å apart. Its own record lists a doubt.", "r²SCAN+rVV10": 2.62, "PBEsol": 2.29, "LDA": 2.16, "HSE06": 3.75, "dielectric-dependent hybrid": 3.86}, {"member": "n = 3 in 8 formula units, Sr₈Ti₅Hf₃O₂₄", "note": "As the cell repeats, its added Hf atoms form endless sheets of sites under 4 Å apart. Its own record lists a doubt.", "r²SCAN+rVV10": 2.75, "PBEsol": 2.44, "LDA": 2.27, "HSE06": 3.88, "dielectric-dependent hybrid": 4.05}, {"member": "n = 4 in 8 formula units, Sr₈Ti₄Hf₄O₂₄", "note": "As the cell repeats, its added Hf atoms form an endless network of sites under 4 Å apart. Its own record lists a doubt.", "r²SCAN+rVV10": 2.98, "PBEsol": 2.62, "LDA": 2.53, "HSE06": 4.13, "dielectric-dependent hybrid": 4.37}, {"member": "n = 5 in 8 formula units, Sr₈Ti₃Hf₅O₂₄", "note": "As the cell repeats, its remaining Ti atoms form endless sheets of sites under 4 Å apart. Its own record lists a doubt.", "r²SCAN+rVV10": 3.08, "PBEsol": 2.75, "LDA": 2.64, "HSE06": 4.23, "dielectric-dependent hybrid": 4.55}, {"member": "n = 6 in 8 formula units, Sr₈Ti₂Hf₆O₂₄", "note": "As the cell repeats, its remaining Ti atoms form endless rows of sites under 4 Å apart. Its own record lists a doubt.", "r²SCAN+rVV10": 3.44, "PBEsol": 3.07, "LDA": 3.01, "HSE06": 4.61, "dielectric-dependent hybrid": 4.99}, {"member": "n = 7 in 8 formula units, Sr₈TiHf₇O₂₄", "r²SCAN+rVV10": 3.58, "PBEsol": 3.17, "LDA": 3.19, "HSE06": 4.77, "dielectric-dependent hybrid": 5.2}], "agreement": {"margin": 0.02, "all methods": {"on_each_member's_sign": {"agree": 9, "disagree": 0}, "on_each_pair's_order": {"agree": 35, "disagree": 0, "too_close_to_tell": 1}}, "PBEsol against r²SCAN+rVV10": {"on_each_member's_sign": {"agree": 9, "disagree": 0}, "on_each_pair's_order": {"agree": 35, "disagree": 0, "too_close_to_tell": 1}, "mean_difference": -0.331, "mean_absolute_difference_as_percent_of_the_mean_size": 11.5, "mean_absolute_difference_in_changes_between_members_as_percent_of_their_mean_size": 10.9}, "LDA against r²SCAN+rVV10": {"on_each_member's_sign": {"agree": 9, "disagree": 0}, "on_each_pair's_order": {"agree": 35, "disagree": 0, "too_close_to_tell": 1}, "mean_difference": -0.436, "mean_absolute_difference_as_percent_of_the_mean_size": 15.1, "mean_absolute_difference_in_changes_between_members_as_percent_of_their_mean_size": 7.0}, "HSE06 against r²SCAN+rVV10": {"on_each_member's_sign": {"agree": 9, "disagree": 0}, "on_each_pair's_order": {"agree": 35, "disagree": 0, "too_close_to_tell": 1}, "mean_difference": 1.14, "mean_absolute_difference_as_percent_of_the_mean_size": 39.7, "mean_absolute_difference_in_changes_between_members_as_percent_of_their_mean_size": 5.6}, "dielectric-dependent hybrid against r²SCAN+rVV10": {"on_each_member's_sign": {"agree": 9, "disagree": 0}, "on_each_pair's_order": {"agree": 35, "disagree": 0, "too_close_to_tell": 1}, "mean_difference": 1.33, "mean_absolute_difference_as_percent_of_the_mean_size": 46.2, "mean_absolute_difference_in_changes_between_members_as_percent_of_their_mean_size": 46.3}}}]}